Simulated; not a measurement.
{"formula": "MgHgCl2", "space_group": "R-3m", "property": "relaxed structure and formation energy", "method": {"name": "r²SCAN+rVV10", "program": "our DFT code", "known_error": "On layered crystals in our tests, it missed measured formation enthalpies by 0.08 eV per atom and volumes by 1.9% on average. Its competing phases and elements may have used any of our builds. Put on one zero, their energies agreed within 0.13 meV per atom in nine of ten, but about one magnetic run in fifty ended in another state."}, "notes": ["A learned potential took the relaxation's first steps, and DFT finished it. No distortion of lower symmetry was looked for, except any that an order of spins or orbitals brings, so the crystal may be unstable against one.", "The values with spin–orbit coupling rest on a further run, with no atom moved. All the others leave it out. In our tests on six compounds, our DFT code and VASP differed by 0.01 eV per atom on average in the coupling's effect on the formation energy.", "The hull is built from a list of measured and predicted phases of these elements, in the same method. Most of those were relaxed by a learned potential and then loosely by DFT, which in a few left the potential's cell as it was.", "The formation energy is relative to hcp Mg, solid Hg and Cl₂ molecules.", "Our list of phases has no other structure of this formula, so none was compared.", "The gap of a halide in r²SCAN+rVV10 is typically 25 to 35% too narrow, by our tests.", "With spin–orbit coupling a gap in r²SCAN+rVV10 is usually too narrow, so it needn't be nearer the real one than the gap without."], "structure": {"cell": {"a": 3.572, "c": 29.821}, "sites": [["Mg", "3a", 0, 0, 0], ["Hg", "3b", 0, 0, 0.5], ["Cl", "6c", 0, 0, 0.3798]], "relaxed_in": "r²SCAN+rVV10", "before_relaxation": {"source": "a calculated one from the Alexandria database", "space_group": "R-3m", "cell": {"a": 3.656, "c": 33.117}, "sites": [["Mg", "3a", 0, 0, 0], ["Hg", "3b", 0, 0, 0.5], ["Cl", "6c", 0, 0, 0.375]]}}, "values": {"formation_energy_eV_per_atom": -1.582, "energy_above_hull_meV_per_atom": 90, "cohesive_energy_eV_per_atom": 2.88, "band_gap_eV": 1.92, "gap_is_direct": false, "least_direct_gap_eV": 2.38, "density_g_per_cm3": 4.47, "volume_Å3_per_atom": 27.46, "magnetic_order": "none", "formation_energy_with_spin_orbit_eV_per_atom": -1.562, "band_gap_with_spin_orbit_eV": 1.79, "least_direct_gap_with_spin_orbit_eV": 2.25, "dimensions_of_bonding": 2, "is_polar": false, "nearest_neighbours_Å": {"Mg–Cl": 2.48, "Hg–Hg": 3.57}, "neighbours": {"Mg": "6 Cl at 2.48 Å [MgCl₆ octahedron]", "Hg": "6 Hg at 3.57 Å", "Cl": "3 Mg at 2.48 Å"}, "shortest_distances_of_other_pairs_Å": {"Mg–Mg": 3.57}, "lowest_mixture_of_other_formulas": [{"formula": "MgCl2", "space_group": "R-3m", "share_of_atoms": 0.75, "formation_energy_eV_per_atom": -2.229, "structure_is_from": "the Materials Project"}, {"formula": "Hg", "share_of_atoms": 0.25}], "energy_above_that_mixture_meV_per_atom": 90}, "notes_on_the_results": {"notes": ["Through its 6 Cl, Mg shares edges with 6 Mg. That count leaves out Hg.", "The strongest bonds, judged by their lengths, form layers and single Hg atoms, and the shortest contact between those is Hg–Hg at 3.57 Å. That joins two of one kind of part, and not parts of different kinds.", "No moments survive from a start with parallel spins.", "The band gap is indirect, from a point near k = (0.33, 0.33, 0) to the zone-boundary point k = (0.5, 0, 0.5). The least direct gap lies at the zone-boundary point k = (0.5, 0, 0.5). Here k is in the reciprocal axes of the conventional cell."]}, "run_times": {"relaxation_and_ground_state": ["The learned potential PET-MAD, first guess at the structure, which DFT may not use (4 atoms): 14 s on 4 vCPUs (AMD EPYC).", "Our DFT code, r²SCAN+rVV10 single point, 2 runs (4 atoms): 5 s (64 k-points) and 7 s (100 k-points, spin-polarised) on 4 vCPUs (Intel Xeon).", "Our DFT code, r²SCAN+rVV10 relaxation, 2 runs (4 atoms): 10 s (100 k-points, 6 steps) and 11 s (432 k-points, 4 steps) on 4 vCPUs (Intel Xeon).", "Our DFT code, r²SCAN+rVV10 single point with band energies, 3 runs (4 atoms, 100 k-points): from 6 s (bands at 19 k-points) to 8 s (bands at 82 k-points) on 4 vCPUs (Intel Xeon), summing to 21 s.", "Our DFT code, r²SCAN+rVV10+SOC single point with band energies (4 atoms, 64 k-points, bands at 9 k-points): 8 s on 4 vCPUs (Intel Xeon).", "Our DFT code, r²SCAN+rVV10+SOC single point with band energies (4 atoms, 64 k-points, with a search for the band edges over many further k-points): 5 s on 16 vCPUs (Intel Xeon).", "Together these used 6.4 vCPU-minutes."]}}